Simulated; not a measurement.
{"formula": "NiRh6Al5", "space_group": "Cmmm", "property": "relaxed structure and formation energy", "method": {"name": "r²SCAN", "program": "dft", "known_error": "On magnetic metals in our tests, it missed measured formation enthalpies by 0.08 eV per atom and volumes by 2% on average. Its competing phases and elements may have used one too. Put on one zero, their energies agreed within 0.13 meV per atom in nine of ten, but about one magnetic run in fifty ended in another state."}, "notes": ["A learned potential took the relaxation's first steps, and DFT finished it. No distortion of lower symmetry was looked for, except any that an order of spins or orbitals brings, so the crystal may be unstable against one.", "The hull is built from a list of measured and predicted phases of these elements, in the same method. Most of those were relaxed by a learned potential and then loosely by DFT, which in a few left the potential's cell as it was.", "In our tests the cohesive energies of 22 transition metals missed by 0.4 eV per atom on average, and a compound carries its elements' errors in proportion.", "The states at the Fermi level are averaged over about 0.1 eV.", "A label such as Rh1 counts that element's sites, in the structure's order.", "The formation energy is relative to ferromagnetic fcc Ni, fcc Rh and fcc Al.", "Our list of phases has no other structure of this formula, so none was compared.", "r²SCAN can give a metal moments that are too large, or that the real one lacks, and can choose the wrong order."], "structure": {"cell": {"a": 4.206, "b": 12.586, "c": 5.929}, "sites": [["Ni", "2a", 0, 0, 0], ["Rh", "4l", 0, 0.5, 0.2516], ["Rh", "8n", 0, 0.1677, 0.2506], ["Al", "2d", 0, 0, 0.5], ["Al", "4i", 0, 0.3362, 0], ["Al", "4j", 0, 0.3332, 0.5]], "relaxed_in": "r²SCAN", "before_relaxation": {"source": "a guess, made by putting other elements into another crystal's structure, and relaxing or resizing it with learned potentials", "space_group": "Cmmm", "cell": {"a": 4.195, "b": 12.584, "c": 5.937}, "sites": [["Ni", "2a", 0, 0, 0], ["Rh", "4l", 0, 0.5, 0.2525], ["Rh", "8n", 0, 0.1677, 0.2499], ["Al", "2d", 0, 0, 0.5], ["Al", "4i", 0, 0.3371, 0], ["Al", "4j", 0, 0.3331, 0.5]]}}, "values": {"formation_energy_eV_per_atom": -0.989, "energy_above_hull_meV_per_atom": 0, "cohesive_energy_eV_per_atom": 5.59, "band_gap_eV": 0.0, "states_at_fermi_level_per_eV_per_atom": 0.23, "unenhanced_sommerfeld_coefficient_mJ_per_K2_per_mol_of_atoms": 0.55, "density_g_per_cm3": 8.58, "volume_Å3_per_atom": 13.08, "magnetic_order": "antiferromagnetic", "kind_of_order_is_decided_in_this_method": true, "net_moment_μB_per_formula_unit": 0.0, "dimensions_of_bonding": 3, "is_polar": false, "nearest_neighbours_Å": {"Rh–Al": 2.54, "Ni–Rh": 2.58}, "neighbours": {"Ni": "8 Rh at 2.58 Å and 6 Al (4 at 2.94 and 2 at 2.96 Å)", "Rh1": "6 Al (2 at 2.54, 2 at 2.56 and 2 at 2.57 Å), 2 Ni at 2.58 Å and 6 Rh (1 at 2.95 and 5 at 2.98 Å)", "Rh2": "7 Al at 2.55 to 2.59 Å, 1 Ni at 2.58 Å and 6 Rh at 2.95 to 2.98 Å", "Al1": "8 Rh (4 at 2.57 and 4 at 2.58 Å), 2 Ni at 2.96 Å and 4 Al at 2.97 Å", "Al2": "8 Rh (2 at 2.54, 4 at 2.58 and 2 at 2.59 Å), 2 Ni at 2.94 Å and 4 Al (2 at 2.96 and 2 at 3.02 Å)", "Al3": "8 Rh (2 at 2.55, 2 at 2.56 and 4 at 2.57 Å) and 6 Al (2 at 2.96 and 4 at 2.97 Å)"}, "lowest_mixture_of_other_formulas": [{"formula": "NiRh4Al3", "space_group": "P4/mmm", "share_of_atoms": 0.667, "formation_energy_eV_per_atom": -0.879, "structure_is_from": "Alexandria"}, {"formula": "RhAl", "space_group": "Pm-3m", "share_of_atoms": 0.333, "formation_energy_eV_per_atom": -1.167, "structure_is_from": "the Materials Project"}], "energy_above_that_mixture_meV_per_atom": -14}, "notes_on_the_results": {"notes": ["The relaxed crystal is itself among the listed phases, one built by analogy with a form of MnRh₆Al₅."]}, "run_times": {"relaxation_and_ground_state": ["The learned potential PET-OMat, first guess at the structure, which DFT may not use (12 atoms): 11 s on 4 vCPUs (AMD EPYC).", "r²SCAN single point, 3 runs (12 atoms): from 12 s (192 k-points, light settings) to 19 s (192 k-points, spin-polarised, light settings) on 4 vCPUs (AMD EPYC), summing to 48 s.", "r²SCAN single point, 7 runs (spin-polarised): from 15 s (24 atoms, 96 k-points, light settings) to 28 s (12 atoms, 540 k-points) on 16 vCPUs (AMD EPYC), summing to 2.4 min.", "r²SCAN relaxation (12 atoms, 270 k-points, spin-polarised, 5 steps): 17 s on 16 vCPUs (AMD EPYC).", "r²SCAN single point (24 atoms, 270 k-points, spin-polarised): 3.1 min on 16 vCPUs (AMD EPYC).", "r²SCAN single point with band energies (24 atoms, 270 k-points, bands at 150 k-points, spin-polarised): 79 s on 16 vCPUs (AMD EPYC).", "Together these used 2.0 vCPU-hours."]}}